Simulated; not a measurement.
{"formula": "Y2PdCuGa4", "space_group": "Amm2", "property": "electron–phonon coupling and superconductivity", "method": {"name": "Harmonic phonons and their coupling to the electrons by linear response in r²SCAN, without spin–orbit coupling, and then the isotropic Eliashberg equations, with an assumed μ* of 0.13, the conventional value (arXiv:cond-mat/9604124), which we take at the phonons' root mean square energy", "program": "dft", "known_error": "In our tests on 39 superconductors it gave 0.3 to 5.5 times the measured transition temperature, and typically 1.3 times, on 20 its λ was typically 1.5 times the value inferred from experiment, and a few metals that hardly superconduct, or don't, got transitions of up to 12 K."}, "notes": ["The mesh of phonons stands for a supercell 12 Å wide. The electrons' smearing of 0.4 eV, with which the phonons were calculated, can hide a weak charge-density wave. For the sums over the Fermi surface, the phonons and their coupling were interpolated onto a much denser mesh.", "With an eighth of the points on the mesh for the Fermi surface, λ comes out within 1%. The full mesh's density of states is within 3% of the converged one. The phonons' own mesh wasn't refined. At q = (0, 0.5, 0.5), q = (0.5, 0, 0) and q = (0.5, 0, 1) in the reciprocal axes of the cell that is given, where a distortion would double the primitive cell, the phonons are merely interpolated, so an instability there could be missed.", "A transition temperature of zero means that none was found down to 0.1 K."], "values": {"electron_phonon_coupling_lambda": 0.3, "lambda_by_the_element_that_moves": {"Y": 0.08, "Pd": 0.04, "Cu": 0.04, "Ga": 0.14}, "three_lowest_branches_share_of_lambda_percent": 21, "most_strongly_coupled_share_of_the_zone_that_gives_half_of_lambda_percent": 31, "superconducting_temperature_K": 0.0, "superconducting_temperature_at_other_mu_star_K": {"0.10": 0, "0.16": 0}, "superconducting_temperature_anisotropic_K": 0.0, "sommerfeld_coefficient_with_phonon_enhancement_mJ_per_K2_per_mol_of_formula_units": 6.8, "states_of_both_spins_at_fermi_level_per_eV_per_atom": 0.28, "plasma_energy_eV": 3.3, "root_mean_square_fermi_speed_1e6_m_per_s": 0.52, "coupling_weighted_logarithmic_mean_phonon_energy_meV": 15, "coupling_weighted_root_mean_square_phonon_energy_meV": 17, "lambda_times_mean_square_phonon_energy_meV2": 83, "phonon_energy_below_which_half_of_lambda_lies_meV": 15, "highest_phonon_energy_meV": 30}, "structure": {"cell": {"a": 6.549, "b": 4.351, "c": 10.064}, "sites": [["Y", "2a", 0, 0, 0], ["Y", "2b", 0.5, 0, 0.1736], ["Pd", "2a", 0, 0, 0.2895], ["Cu", "2b", 0.5, 0, 0.8823], ["Ga", "4c", 0.1991, 0, 0.7151], ["Ga", "4c", 0.3069, 0, 0.4595]], "relaxed_in": "r²SCAN", "starting_structure": "a calculated one from the Open Quantum Materials Database"}, "ground_state": {"method": "r²SCAN", "program": "dft", "energy_above_hull_meV_per_atom": 12, "magnetic_order": "none"}, "run_times": {"this_property": ["r²SCAN single point, 2 runs (8 atoms): 14 s (72 k-points) and 51 s (600 k-points) on 4 vCPUs (Intel Xeon).", "r²SCAN relaxation (8 atoms, 300 k-points, 2 steps): 10 s on 16 vCPUs (Intel Xeon).", "r²SCAN DFPT electron–phonon coupling with its ground state, Boltzmann resistivity and Eliashberg equations (8 atoms, 324 k-points, 12-point q-mesh, 6,144-point fine k- and q-mesh): 81 min on 60 vCPUs (Intel Xeon).", "Together these used 81 vCPU-hours."]}}